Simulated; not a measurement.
{"formula": "MgGaRhO4", "space_group": "P4_122", "property": "orbital make-up of the electronic states", "method": {"name": "r²SCAN, with Löwdin's projections of the states", "program": "our DFT code", "known_error": "In our tests on 61 crystals, our DFT code and VASP agreed within 0.05 eV on a centre and 1 point on a share nine times in ten, but another choice of orbitals often changes a share by 10 to 60% of itself, and typically moves a centre by 0.1 eV, or by 0.3 for an early metal's d and 0.7 for a metal's p."}, "notes": ["Our DFT code projects the states on free atoms' orbitals, made orthogonal by Löwdin's method, and our own script averages over energy, so counts and shares are approximate.", "A shell's centre is the mean energy of the middle 80% of its filled states, over all its element's atoms, and its marks are the means around their 10% and 90% points. Its count includes its share of the bonds, so a formally empty shell has one too.", "What a shell has below the lowest energy that is counted, as in the 2s bands of N, O and F, is left out, so its count can be short.", "Energies are from the valence-band top, and states are counted down to −12 eV, or −17 for Ga 4s. A shell may have gaps between its marks, so its centre is a mean and needn't be a level. Weight in a distant band can pull a mark far out, and the centre too.", "The shares of the highest filled and the lowest empty state are means over any states that are degenerate with them. Those within 0.3 eV can differ, since a flatter band nearby can outweigh that state.", "The rest of the states lies in shells that aren't named, such as most elements' outer s, or in no orbital, as between the atoms. Most metals' empty p shells aren't projected on, so their neighbours' counts and shares take in part of that weight.", "The remaining notes are on the crystal's structure and ground state.", "In our tests on compounds of Rh, Ir, Pd, Pt or Au with oxygen or a halogen, the gap in r²SCAN was typically 30 to 50% narrower than HSE06's, which may itself be too wide."], "structure": {"cell": {"a": 5.912, "c": 8.371}, "sites": [["Mg", "4a", 0, 0.2446, 0], ["Ga", "4c", 0.2513, 0.2513, 0.375], ["Rh", "4b", 0.5, 0.2449, 0], ["O", "8d", 0.0048, 0.2516, 0.7535], ["O", "8d", 0.2509, 0.4886, 0.9944]], "relaxed_in": "r²SCAN", "starting_structure": "a calculated one from the Open Quantum Materials Database"}, "values": {"filled_shells": {"Ga 4s": {"electrons_per_atom": 0.5, "centre_eV": -7.35, "lower_mark_eV": -8.3, "upper_mark_eV": -3.4}, "Ga 4p": {"electrons_per_atom": 0.7, "centre_eV": -5.42, "lower_mark_eV": -6.9, "upper_mark_eV": -2.4}, "Rh 4d": {"electrons_per_atom": 7.3, "centre_eV": -2.44, "lower_mark_eV": -6.3, "upper_mark_eV": -0.4}, "O 2p": {"electrons_per_atom": 5.1, "centre_eV": -4.37, "lower_mark_eV": -6.8, "upper_mark_eV": -2.1}}, "shares_within_0.3_eV_of_the_valence_band_top_percent": {"Rh 4d": 67, "O 2p": 31, "the rest": 2}, "shares_within_0.3_eV_of_the_conduction_band_bottom_percent": {"Rh 4d": 54, "O 2p": 22, "Ga 4s": 6, "Ga 4p": 5, "the rest": 12}, "shares_of_the_highest_filled_state_percent": {"Rh 4d": 64, "O 2p": 34, "the rest": 1}, "shares_of_the_lowest_empty_state_percent": {"Rh 4d": 53, "O 2p": 21, "Ga 4s": 7, "Ga 4p": 5, "the rest": 13}}, "ground_state": {"method": "r²SCAN", "program": "our DFT code", "energy_above_hull_meV_per_atom": 0, "magnetic_order": "none"}, "run_times": {"this_property": ["Our DFT code, r²SCAN single point with density of states (28 atoms, 75 k-points, 700-point k-mesh for the density of states): 57 s on 16 vCPUs (AMD EPYC)."]}}